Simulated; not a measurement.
{"formula": "CaAl2SiO6", "space_group": "Cc", "property": "point defect", "of": {"defect": "Ca vacancy"}, "method": {"name": "DD-RSH-CAM supercell at one k-point, with the atoms held where r²SCAN left them after a search in PBEsol, and corrected for its size", "program": "VASP 6.6.1, with our DFT code for the band gap and the permittivities, and pydefect 0.10.1 for the correction"}, "notes": ["Charges from +4 to −2 were calculated, in a supercell of 80 atoms whose images lie 9.6 Å apart. There, at one mean-value k-point, away from Γ, VASP relaxed 59 defect structures with PBEsol, and then, with r²SCAN, the best at each charge that the defect held. A relaxation stops, often at its first step in the second functional, once it is predicted to gain under 4 meV more in the first or 8 meV in the second, and that gain is counted. One that runs out of steps may have up to 50 meV left. The size correction (after Kumagai and Oba) uses a static permittivity of 8.5 to 9.5 by axis.", "Only the nearest neighbours are listed, so longer bonds may be left out.", "The remaining notes are on the crystal's structure and ground state.", "The gap in r²SCAN is typically 20 to 30% too narrow, by our tests."], "caution": "Some of these results are doubtful; see the notes after them.", "structure": {"cell": {"a": 9.631, "b": 8.631, "c": 5.268, "beta": 105.91}, "sites": [["Ca", "4a", 0, 0.1866, 0], ["Al", "4a", 0.0081, 0.4107, 0.5208], ["Al", "4a", 0.2972, 0.402, 0.9695], ["Si", "4a", 0.2223, 0.0963, 0.5418], ["O", "4a", 0.1065, 0.4266, 0.8833], ["O", "4a", 0.1402, 0.2576, 0.4626], ["O", "4a", 0.1626, 0.0111, 0.7714], ["O", "4a", 0.3737, 0.4742, 0.7329], ["O", "4a", 0.3719, 0.2226, 0.0802], ["O", "4a", 0.3973, 0.0898, 0.634]], "relaxed_in": "r²SCAN", "starting_structure": "a calculated one from the Materials Project"}, "values": {"host_band_gap_eV": 8.71, "stable_charges": [2, 1, -1, -2], "transition_levels": [{"charges": "+2/+1", "above_valence_band_eV": 2.03, "below_conduction_band_eV": 6.68}, {"charges": "+1/-1", "above_valence_band_eV": 2.17, "below_conduction_band_eV": 6.54}, {"charges": "-1/-2", "above_valence_band_eV": 3.55, "below_conduction_band_eV": 5.17}]}, "ground_state": {"method": "r²SCAN", "program": "our DFT code", "energy_above_hull_meV_per_atom": 56, "magnetic_order": "none"}, "notes_on_the_results": {"notes": ["VASP then ran DD-RSH-CAM on seven of the defect's structures and on the perfect cell, with the atoms held. Those are the states that were stable in r²SCAN or might become so, and the hybrid hasn't tested any other charge. The valence-band top is the perfect cell's highest level, moved by r²SCAN's step from its k-point to the true top, and the gap of 8.7 eV is DD-RSH-CAM's by our DFT code. DD-RSH-CAM's share of exact exchange falls from 100% at short range to 33% at long range, which is the inverse of the crystal's electronic permittivity, and is half way between at 0.3 Å.", "As the Fermi level rises through the gap, the defect's charge goes from +2 to +1, then −1, then −2. (+2/+1) lies 2.03 eV above the valence-band top and 6.68 eV below the conduction-band bottom. (+1/−1) lies 2.17 eV above the valence-band top and 6.54 eV below the conduction-band bottom. It takes more than one electron at once (negative U), and there the charge 0 lies 0.30 eV higher. (−1/−2) lies 3.55 eV above the valence-band top and 5.17 eV below the conduction-band bottom.", "Counting from the valence-band top, the study from r²SCAN's energies, in HSE06's gap of 6.6 eV, has (+2/−1) unsettled at 0.43 eV; (−1/−2) at 2.67 eV. That puts (−1/−2) 3.98 eV below HSE06's conduction-band bottom. That study's energy at a charge of −1 isn't plain r²SCAN's, whose self-interaction tends to spread a carrier. The trapped hole's energy is taken from its orbital, as calculated in the same structure without that carrier. Not all of that study's levels are settled.", "At a charge of −2, its 8 nearest O (at first 2.35 to 2.69 Å away) move by up to 0.2 Å outwards. At a charge of −1, with one unpaired electron and 86% of the atoms' spin on one O, its 8 nearest O (at first 2.35 to 2.69 Å away) move by up to 0.3 Å outwards. At a charge of +1, with one unpaired electron and 95% of the atoms' spin on two O, one O atom nearby moves 1.2 Å, and then has 1 O at 1.39 Å. At a charge of +2, one O atom nearby moves 2.5 Å, into the empty site, and then has 2 O at 1.49 Å.", "At a charge of +4, DD-RSH-CAM leaves a force of 4.3 eV/Å, net of any in the perfect cell, on an atom of a localised state that misses being stable by 0.06 eV, so that state might gain up to some tenths of an eV by relaxing. With self-interaction taken out, the study in r²SCAN traps a hole 2.67 eV from the valence-band top, at a charge of −1. Methods can differ by half an eV or more on such a carrier, even on one structure.", "At a charge of +2 and 0 at least one starting structure didn't settle, or rearranged the whole cell, and is left out. At a charge of 0 or above, the vacancy's holes can bond the anions around it in many ways. So further starting structures brought those anions together, or moved one towards the empty site. The most promising new structures, if any, were also relaxed in r²SCAN, and count where it finds them clearly lower. A still lower one isn't ruled out.", "In the study in r²SCAN, the last hole at a charge of +2 is bound hardly more deeply, if at all, than one that traps itself in the perfect crystal, which gains 1.09 eV with its self-interaction avoided. So it may belong or pass to the host, and that charge may not be stable. In our tests on nine oxides of Zn, Cd or main-group metals, DD-RSH-CAM's gap was always wider than the measured one, by 0.7 eV on average. So this gap may be too wide, and levels may lie nearer one edge or both than is given.", "The remaining notes are on the crystal's structure and ground state.", "Another structure of this formula, one from the Materials Project in space group C2, lies 36 meV per atom below the crystal."], "on_the_method": {"known_error": "This sort of defect wasn't checked systematically, but donors' levels deeper than 0.1 eV were 0.4 eV from measured ones on average, and anion vacancies' 0.2 eV."}}, "run_times": {"this_property": ["Our DFT code, r²SCAN DFPT permittivity and Born charges with their ground state (20 atoms, 45 k-points, further k-points of its own for the field's response): 16 s on 16 vCPUs (AMD EPYC).", "Our DFT code, RPA@r²SCAN dielectric matrix at one q-point with its ground state (20 atoms, 3 k-points, 878 empty bands, 150 eV screening cutoff): 14 s on 16 vCPUs (AMD EPYC).", "Our DFT code, DD-RSH-CAM single point (20 atoms, 30 k-points): 54 s on 16 vCPUs (Intel Xeon).", "Our DFT code, DD-RSH-CAM's screened stand-in single point with band energies (20 atoms, 30 k-points, bands at 1 k-point): 2.3 min on 16 vCPUs (Intel Xeon).", "Our DFT code, r²SCAN single point (20 atoms, 45 k-points): 17 s on 4 vCPUs (Intel Xeon).", "Our DFT code, HSE06 single point with band energies (20 atoms, 30 k-points, bands at 1 k-point): 30 s on 16 vCPUs (AMD EPYC).", "Our DFT code, r²SCAN single point with band energies (20 atoms, 90 k-points, bands at 4 k-points): 17 s on 4 vCPUs (Intel Xeon).", "Our DFT code, r²SCAN DFPT Γ-point phonons, permittivity and Born charges with their ground state (20 atoms, 45 k-points, further k-points of its own for the field's response): 30 s on 16 vCPUs (AMD EPYC).", "pydefect, finite-size charge corrections, 54 runs: 2 to 6 s each on 4 vCPUs, summing to 2.4 min.", "Its runs, timed or not, include those on the perfect crystal, and the semilocal search for the defect's structures."]}}